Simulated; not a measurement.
{"formula": "ScMg2Pd2Ga", "space_group": "Pmc2_1", "property": "plasma frequency and Fermi velocity", "method": {"name": "r²SCAN", "program": "The DFT code and BoltzTraP2 26.3.1", "known_error": "In our tests on 28 metals, its plasma frequencies missed the measured ones by 13% in the median and were mostly too high, most of all in the magnets Fe and FeSn, at 1.7 and 2.6 times the measured."}, "notes": ["BoltzTraP2 interpolated the bands from 1128 irreducible k-points. The sums over the Fermi surface are at 300 K, without spin–orbit coupling. The plasma frequency is Drude's, unscreened. All electrons are taken to have one mean free path λ, which isn't calculated. Correlations that make electrons heavier are left out."], "values": {"plasma_frequency_eV": 4.13, "rms_fermi_velocity_1e5_m_per_s": 5.21, "resistivity_times_mean_free_path_1e-16_ohm_m2": 16.1, "lowest_plasma_frequency_eV": 3.45, "highest_plasma_frequency_eV": 4.5, "resistivity_times_mean_free_path_along_best_axis_1e-16_ohm_m2": 12.3, "resistivity_times_mean_free_path_along_worst_axis_1e-16_ohm_m2": 23.2}, "structure": {"cell": {"a": 3.816, "b": 8.299, "c": 6.806}, "sites": [["Sc", "2a", 0, 0.0775, 0], ["Mg", "2a", 0, 0.3172, 0.4009], ["Mg", "2b", 0.5, 0.4208, 0.0766], ["Pd", "2a", 0, 0.3707, 0.7874], ["Pd", "2b", 0.5, 0.1067, 0.2979], ["Ga", "2b", 0.5, 0.1862, 0.6775]], "relaxed_in": "r²SCAN", "starting_structure": "a calculated one from the Alexandria database"}, "ground_state": {"method": "r²SCAN", "program": "dft", "energy_above_hull_meV_per_atom": 55, "magnetic_order": "none"}, "notes_on_the_results": {"notes": ["The plasma frequency is 4.50 eV along a, 4.35 along c and 3.45 along b, with a root mean square of 4.13. On their own k-mesh, these sums have 0.43 states per eV and atom at the Fermi level.", "The resistivity times λ is 12.3 × 10⁻¹⁶ Ω m² along a, 16.4 along c and 23.2 along b, with a harmonic mean of 16.1."]}, "run_times": {"this_property": ["r²SCAN single point with band energies, 7 runs (12 atoms, 200 k-points): from 21 s (bands at 69 k-points) to 98 s (bands at 1,128 k-points) on 16 vCPUs (Intel Xeon), summing to 5.1 min.", "BoltzTraP2, band interpolation and Boltzmann transport, 4 runs (12 atoms, 8 bands): from 4 s (69 irreducible k-points) to 6 s (430 irreducible k-points) on 4 vCPUs (AMD EPYC), summing to 20 s.", "Together these used 83 vCPU-minutes."]}}